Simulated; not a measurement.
{"formula": "La2Ir3AgAs4", "space_group": "P-4m2", "property": "magnetic moments under pressure", "method": {"name": "r²SCAN, from cells of slightly less and more volume with the shape and atoms relaxed, at 0 K", "program": "dft", "known_error": "In our tests of r²SCAN on three strongly magnetic metals, the net moment's fall with pressure was within 12% of the measured one in two of them, but three times too small in YFe₂, and in 29 crystals whose d ln m/d ln V was 1 or more, another meta-GGA found no magnetic order in half, and typically differed by a factor of two in the rest."}, "notes": ["The values leave out spin–orbit coupling."], "caution": "The crystal's structure or ground state is in some doubt; see the notes after the results.", "values": {"log_moment_slope_with_log_volume": null, "hydrostatic_bulk_modulus_GPa": 140}, "structure": {"cell": {"a": 4.419, "c": 9.92}, "sites": [["La", "2g", 0, 0.5, 0.256], ["Ir", "1a", 0, 0, 0], ["Ir", "2g", 0, 0.5, 0.6106], ["Ag", "1b", 0.5, 0.5, 0], ["As", "1c", 0.5, 0.5, 0.5], ["As", "1d", 0, 0, 0.5], ["As", "2g", 0, 0.5, 0.8588]], "relaxed_in": "r²SCAN", "starting_structure": "a calculated one from the Alexandria database"}, "ground_state": {"method": "r²SCAN", "program": "dft", "energy_above_hull_meV_per_atom": 78, "magnetic_order": "antiferromagnetic", "kind_of_order_is_decided_in_this_method": false}, "notes_on_the_results": {"notes": ["With 2% less and more volume (steps of 0.02 in ln V), and the shape and atoms relaxed, in the same magnetic order, the pressure changes by +2.94 and −2.66 GPa, which is a bulk modulus of 140 GPa. Each 1% of volume changes a by 0.36% and c by 0.28%.", "The moments are too weak for a slope, at 0.028 μB per atom. From the squeezed cell to the stretched one, the integral of the spin density's size is 0.027, 0.028 and 0.030 μB per atom.", "The remaining notes are on the crystal's structure and ground state.", "The magnetic order is undecided, since the lowest states are too close to rank with confidence. Only some starts reach its moments, and DFT often gives such a metal moments that the real one lacks, so this one's may not be real."]}, "run_times": {"this_property": ["r²SCAN relaxation in a fixed cell, 5 runs (20 atoms, 256 k-points, spin-polarised): from 40 s (2 steps) to 2.6 min (4 steps) on 16 vCPUs, summing to 9.1 min."]}}